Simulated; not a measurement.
{"formula": "LaMnNi3Al", "space_group": "P-6m2", "property": "orbital make-up of the electronic states", "method": {"name": "r²SCAN, with Löwdin's projections of the states", "program": "our DFT code", "known_error": "In our tests on 61 crystals, our DFT code and VASP agreed within 0.05 eV on a centre and 1 point on a share nine times in ten, but another choice of orbitals often changes a share by 10 to 60% of itself, and typically moves a centre by 0.1 eV, or by 0.3 for an early metal's d and 0.7 for a metal's p."}, "notes": ["Our DFT code projects the states on free atoms' orbitals, made orthogonal by Löwdin's method, and our own script averages over energy, so counts and shares are approximate.", "A shell's centre is the mean energy of the middle 80% of its filled states, over all its element's atoms, and its marks are the means around their 10% and 90% points. Its count includes its share of the bonds, so a formally empty shell has one too.", "Energies are from the Fermi level, and states are counted down to −12 eV, or −17 for La 5d and Al 3p. A shell may have gaps between its marks, so its centre is a mean and needn't be a level. Weight in a distant band can pull a mark far out, and the centre too.", "Densities of states are of both spins, and are converged to about 5%, except beside narrow peaks and in dips. Those at the Fermi level are averaged over about 0.1 eV, so beside a steep edge they take in its tail.", "The rest of the states lies in shells that aren't named, such as most elements' outer s, or in no orbital, as between the atoms. Most metals' empty p shells aren't projected on, so their neighbours' counts and shares take in part of that weight.", "The d shell of La is wide enough to take in part of the neighbours' states, so its weight in the filled states and at the Fermi level can be too high.", "The f shell of La is empty in the free atom, so its count is mixed in from other states, and its weight in the filled states and at the Fermi level depends much on the projection.", "The remaining notes are on the crystal's structure and ground state.", "r²SCAN can give a metal moments that are too large, or that the real one lacks, and can choose the wrong order."], "structure": {"cell": {"a": 5.295, "c": 3.86}, "sites": [["La", "1a", 0, 0, 0], ["Mn", "1c", "1/3", "2/3", 0], ["Ni", "3k", 0.5009, 0.4991, 0.5], ["Al", "1e", "2/3", "1/3", 0]], "relaxed_in": "r²SCAN", "starting_structure": "a calculated one from the Materials Project"}, "values": {"filled_shells": {"La 5d": {"electrons_per_atom": 2.5, "centre_eV": -2.73, "lower_mark_eV": -5.7, "upper_mark_eV": -0.6}, "La 4f": {"electrons_per_atom": 0.2, "centre_eV": -1.81, "lower_mark_eV": -3.8, "upper_mark_eV": -0.3}, "Mn 3d": {"electrons_per_atom": 5.6, "centre_eV": -2.92, "lower_mark_eV": -4.2, "upper_mark_eV": -1.1}, "Ni 3d": {"electrons_per_atom": 8.9, "centre_eV": -2.0, "lower_mark_eV": -3.3, "upper_mark_eV": -1.0}, "Al 3p": {"electrons_per_atom": 2.5, "centre_eV": -3.19, "lower_mark_eV": -7.0, "upper_mark_eV": -0.6}}, "states_at_the_fermi_level_per_eV_per_atom": 0.55, "mean_states_per_eV_per_atom_in_ranges_from_the_fermi_level": {"−1.5 to 0 eV": 1.16, "−0.3 to 0 eV": 0.53, "0 to 0.3 eV": 0.57, "0 to 1.5 eV": 0.66}, "shares_at_the_fermi_level_percent": {"Ni 3d": 39, "Al 3p": 16, "La 5d": 14, "Mn 3d": 13, "La 4f": 2, "the rest": 16}, "states_at_the_fermi_level_per_eV_per_atom_of_its_element": {"La 5d": 0.45, "La 4f": 0.082, "Mn 3d": 0.43, "Ni 3d": 0.43, "Al 3p": 0.53}}, "ground_state": {"method": "r²SCAN", "program": "our DFT code", "energy_above_hull_meV_per_atom": 58, "magnetic_order": "ferromagnetic"}, "notes_on_the_results": {"notes": ["Within 1.5 eV of the Fermi level the density of states, per eV and atom and averaged over about 0.1 eV, is highest (2.91) at −1.45 eV. It stays above half of that from −2.78 to −1.07 eV, which reaches beyond those 1.5 eV. Within 1.5 eV of the Fermi level it is lowest (0.52) at −0.30 eV."]}, "run_times": {"this_property": ["Our DFT code, r²SCAN single point with density of states (6 atoms, 576 k-points, 3,332-point k-mesh for the density of states, spin-polarised): 32 s on 16 vCPUs (AMD EPYC)."]}}